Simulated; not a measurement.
{"formula": "Hf", "space_group": "P6_3/mmc", "property": "sound speeds, the Debye temperature, and rough estimates of the thermal conductivity", "method": {"name": "Christoffel's equation for sound, starting from the crystal as relaxed in revPBE", "program": "dft", "run_in": "revPBE", "by_quantity": ["Debye temperature, longitudinal speed of sound, transverse speed of sound: revPBE, from the elastic constants"], "in_general": "The elastic constants, from strained cells in the ground state's own method, give the speeds and the Debye temperature. Cahill's model gives the conductivity of a glass, and Slack's formula a rough one for the crystal, with no scattering calculated and the anharmonicity guessed from Poisson's ratio. In our test on 51 measured crystals, with r²SCAN's elastic constants, Slack's was typically off by a factor of 2.6, either way. The ground state's own program gives the stresses. Our own scripts fit the elastic constants to them, and apply the published formulas."}, "structure": {"cell": {"a": 3.225, "c": 5.101}, "sites": [["Hf", "2c", "1/3", "2/3", 0.25]], "relaxed_in": "revPBE", "starting_structure": "a measured one from the Crystallography Open Database"}, "values": {"longitudinal_sound_speed_of_a_polycrystal_in_km/s": 3.71, "shear_sound_speed_of_a_polycrystal_in_km/s": 2.08, "Debye_mean_of_the_sound_speeds_in_km/s": 2.31, "highest_sound_speed_in_any_direction_in_km/s": 3.83, "lowest_sound_speed_in_any_direction_in_km/s": 2.05, "acoustic_impedance_of_a_polycrystal_in_MRayl": 47.9, "Debye_temperature_from_the_elastic_constants_in_K": 242, "least_lattice_thermal_conductivity_at_300_K_by_Cahill's_model_in_W/(m_K)": 0.52, "lattice_thermal_conductivity_at_300_K_by_Slack's_formula_in_W/(m_K)": null}, "notes_on_the_results": {"notes": ["Sound, from the elastic constants by the DFT code's revPBE: in a polycrystal 3.71 km/s lengthwise and 2.08 in shear, from a bulk modulus of 103 GPa, a shear modulus of 55.8 GPa and a density of 12.90 g/cm³. Its acoustic impedance is 47.9 MRayl.", "The three waves' speeds in km/s are 3.70, 2.06 and 2.05 along a; 3.83, 2.05 and 2.05 along c. Over all directions they range from 2.05 to 3.83.", "Debye temperature: 242 K, from a mean speed of 2.31 km/s, which is over the single crystal's directions and weights the slowest waves most.", "Cahill's model gives 0.52 W/(m K) at 300 K for the conductivity that its lattice would have as a glass, which is roughly the least that it could have.", "In revPBE it is a metal, whose electrons carry and scatter heat, so Slack's estimate is left out."]}, "run_times": {"this_calculation": ["revPBE relaxation in a fixed cell for the elastic constants, 2 runs (2 atoms, 10,000 k-points, 1 step): 7 s each on 4 vCPUs (AMD EPYC).", "revPBE relaxation in a fixed cell for the elastic constants, 2 runs (2 atoms, 10,000 k-points, 3 steps): 22 to 25 s each on 16 vCPUs (AMD EPYC).", "Together these used 13 vCPU-minutes."]}}